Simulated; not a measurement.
{"material": "amorphous Si₅₃Al₄₇ oxynitride with 22% N", "family": "silicate glasses and oxynitrides", "design": {"base": "Si", "second": "Al", "second_percent": 47, "third": null, "third_percent": 0, "fourth": null, "fourth_percent": 0, "nitrogen": 22}, "nominal_atomic_percent": {"Al": 18.15, "N": 13.51, "O": 47.89, "Si": 20.46}, "method": "One cell of this glass, which learned potentials quenched from the melt and DFT then relaxed. One cell's values scatter about the glass's. Springs kept the hot anions from pairing. So fast a quench leaves more disorder than a real glass has, and the composition may really crystallise or unmix. VASP then calculated the cells in r²SCAN+rVV10 at one k-point, without spin. A cell counts as relaxed if no force is over 0.15 eV/Å. A learned potential proposes how the ions follow a strain or a field, and directions in which it slides are pinned. That can leave one cell's modulus a fifth too high. The moduli are Voigt's averages, an upper bound. Neighbours are counted within 1.32 times the cation's usual distance to its three nearest anions, and their means are over the cations. The mean bond length averages each kind of bond's median. The formation energy is from the elements' crystals and molecules, whose runs had their own cutoff and k-meshes, with no correction. The electrons' responses are plain r²SCAN's. The spectrum is of independent electrons on a finer mesh, with the empty bands raised by HSE06's shift. Tauc's line is fitted where α is 30,000 to 200,000 per cm, and no gap is given where it ends well below the cells' lowest transitions. The index is at 633 nm, from ε∞ in a finite field, with that spectrum's dispersion.", "check_against_measurements": {"summary": "Against measurements on dense films and bulk glasses of oxides and oxynitrides, this method's mean error, and its root-mean-square error in a change, were: density 1% low and 5% (45 cases); Young's modulus 18% low and 21% (29 cases); index 1% high and 3% (34 cases); dielectric constant κ 3% low and 37% (76 cases); Tauc gap 13% low and 23% (31 cases, and 1 with no value). Over amorphous materials of all sorts, they were 1% high and 2% for 50 bond lengths, and 1% high and 13% for 53 coordination numbers. No formation energy or thermal conductivity was compared.", "properties": {"density": {"bar": "met", "least_change_taken_as_resolved": "12%"}, "Young's modulus": {"bar": "missed, with an error in a change of 21% (23% among films), against a bar of 11% and 64% for predicting no change", "least_change_taken_as_resolved": "26%"}, "refractive index": {"bar": "missed, with an error in a change of 4.1% among films, against a bar of 3.5% and 19% for predicting no change", "least_change_taken_as_resolved": "7%"}, "dielectric constant κ": {"bar": "missed, with an error in a change of 37% (45% among films), against a bar of 15% and 90% for predicting no change", "least_change_taken_as_resolved": "57%"}, "Tauc gap": {"bar": "missed, with an error in a change of 23%, against a bar of 9% and 39% for predicting no change", "least_change_taken_as_resolved": "26%"}, "mean bond length": {"bar": "missed, with an error in a change of 2.7% among films, against a bar of 2% and 22% for predicting no change", "least_change_taken_as_resolved": "4%"}, "mean coordination number": {"bar": "missed, with an error in a change of 13% (15% among films), against a bar of 10% and 69% for predicting no change", "least_change_taken_as_resolved": "17%"}}}, "atoms_in_the_cell": {"Al": 18, "N": 14, "O": 48, "Si": 21}, "density_g_per_cm3": 2.882, "youngs_modulus_gpa": 121.259, "mean_coordination": 4.128, "mean_bond_length_angstrom": 1.736, "formation_energy_ev_per_atom": -2.577, "bulk_modulus_gpa": 92.478, "shear_modulus_gpa": 47.313, "failures": [], "structure_from_the_learned_potential": {"cubic_cell_side_angstrom": 10.556, "positions_angstrom": {"Al": [[5.509, 4.42, 8.875], [0.464, 4.586, 0.887], [0.212, 9.768, 1.807], [8.215, 0.394, 1.225], [8.023, 3.969, 10.413], [4.734, 4.498, 3.579], [3.476, 9.103, 7.57], [6.774, 7.02, 0.06], [4.142, 4.4, 6.527], [9.431, 5.796, 9.217], [4.222, 1.554, 8.339], [10.457, 9.704, 5.075], [1.283, 7.614, 2.52], [8.04, 8.224, 2.648], [3.077, 8.106, 0.053], [1.361, 4.094, 6.414], [5.871, 9.835, 9.551], [5.928, 2.418, 5.127]], "N": [[1.315, 8.612, 0.789], [0.569, 1.468, 8.655], [5.879, 0.862, 8.57], [9.939, 9.303, 9.02], [2.344, 6.912, 3.77], [4.237, 3.192, 5.104], [2.112, 2.366, 6.485], [4.562, 5.848, 4.998], [8.821, 6.872, 7.853], [8.05, 1.346, 2.751], [3.143, 7.797, 6.372], [2.245, 8.001, 8.826], [9.806, 4.065, 10.041], [4.572, 9.084, 0.169]], "O": [[0.591, 0.824, 1.888], [0.817, 5.845, 2.161], [0.486, 3.376, 2.078], [7.468, 9.321, 3.82], [6.648, 10.419, 0.605], [9.038, 9.351, 1.621], [7.305, 3.314, 1.205], [8.019, 5.793, 10.377], [5.618, 5.312, 7.276], [9.207, 0.355, 4.936], [6.564, 8.005, 1.6], [1.746, 2.02, 3.95], [4.199, 3.966, 0.101], [3.364, 1.599, 9.806], [4.419, 3.312, 7.992], [3.043, 0.262, 7.699], [9.228, 0.98, 10.532], [4.422, 8.542, 4.117], [1.336, 4.593, 4.77], [3.248, 6.487, 0.715], [5.168, 8.775, 8.175], [7.657, 9.392, 7.366], [7.108, 5.303, 4.993], [0.149, 6.695, 9.96], [5.16, 10.295, 2.722], [6.217, 3.255, 3.573], [5.384, 5.389, 2.12], [1.667, 3.647, 10.162], [8.554, 1.244, 8.128], [8.565, 6.667, 3.115], [3.11, 4.487, 2.795], [5.195, 9.827, 6.032], [7.311, 8.373, 9.594], [6.348, 0.768, 4.672], [6.493, 7.552, 6.114], [8.674, 4.035, 3.395], [9.713, 8.28, 5.685], [7.012, 3.41, 9.037], [2.683, 5.225, 7.22], [0.695, 6.598, 7.013], [5.484, 5.868, 10.068], [0.237, 4.046, 7.736], [0.483, 9.011, 3.394], [9.538, 5.666, 5.387], [6.83, 2.585, 6.588], [0.93, 10.371, 6.34], [3.681, 0.602, 4.7], [2.792, 2.207, 1.616]], "Si": [[9.709, 0.551, 9.071], [0.671, 8.227, 9.735], [4.912, 10.123, 4.373], [7.071, 1.915, 8.031], [2.96, 2.029, 5.006], [9.776, 6.893, 6.415], [1.89, 5.306, 3.449], [3.608, 7.32, 4.791], [0.401, 3.169, 9.078], [3.036, 2.802, 0.172], [1.369, 2.095, 2.404], [1.538, 0.975, 7.254], [2.219, 6.854, 7.395], [4.451, 5.44, 0.839], [5.58, 9.439, 1.45], [7.616, 2.973, 2.725], [8.505, 5.446, 4.161], [6.013, 6.068, 5.857], [7.862, 0.316, 4.087], [6.188, 8.922, 6.87], [8.503, 8.449, 8.416]]}}, "structure_relaxed_by_dft": {"cubic_cell_side_angstrom": 10.552, "positions_angstrom": {"Al": [[5.506, 4.427, 8.88], [0.441, 4.65, 0.882], [0.21, 9.782, 1.821], [8.202, 0.386, 1.222], [8.001, 3.94, 10.41], [4.739, 4.498, 3.582], [3.721, 9.292, 7.202], [6.763, 7.008, 0.044], [4.135, 4.416, 6.54], [9.425, 5.734, 9.197], [4.218, 1.581, 8.359], [10.458, 9.707, 5.076], [1.289, 7.636, 2.525], [8.035, 8.206, 2.644], [3.066, 8.081, 0.012], [1.343, 4.197, 6.445], [5.854, 9.82, 9.535], [5.91, 2.405, 5.13]], "N": [[1.301, 8.605, 0.823], [0.565, 1.475, 8.658], [5.866, 0.846, 8.547], [9.943, 9.284, 9.049], [2.365, 6.929, 3.752], [4.235, 3.202, 5.113], [2.074, 2.426, 6.49], [4.562, 5.852, 5.004], [8.873, 6.86, 7.848], [8.021, 1.32, 2.762], [3.132, 7.831, 6.359], [2.148, 7.884, 8.894], [9.781, 4.022, 10.066], [4.571, 9.054, 0.152]], "O": [[0.57, 0.85, 1.89], [0.813, 5.875, 2.177], [0.505, 3.426, 2.078], [7.432, 9.295, 3.818], [6.645, 10.399, 0.591], [9.028, 9.353, 1.65], [7.274, 3.271, 1.195], [7.98, 5.755, 10.333], [5.644, 5.309, 7.276], [9.173, 0.333, 4.963], [6.565, 7.992, 1.591], [1.736, 2.016, 3.954], [4.206, 3.955, 0.11], [3.325, 1.605, 9.801], [4.423, 3.321, 7.997], [3.067, 0.313, 7.649], [9.218, 0.979, 10.538], [4.445, 8.548, 4.127], [1.373, 4.615, 4.776], [3.244, 6.479, 0.728], [5.203, 8.754, 8.148], [7.716, 9.381, 7.348], [7.098, 5.277, 4.976], [0.058, 6.641, 10.082], [5.13, 10.302, 2.693], [6.201, 3.229, 3.573], [5.402, 5.378, 2.128], [1.664, 3.668, 10.171], [8.551, 1.234, 8.138], [8.559, 6.646, 3.109], [3.125, 4.501, 2.786], [5.17, 9.785, 6.056], [7.316, 8.351, 9.571], [6.309, 0.73, 4.68], [6.524, 7.544, 6.083], [8.658, 4.008, 3.381], [9.728, 8.272, 5.679], [7.003, 3.388, 9.022], [2.722, 5.27, 7.249], [0.748, 6.55, 6.916], [5.461, 5.87, 10.063], [0.233, 4.109, 7.787], [0.499, 9.036, 3.416], [9.529, 5.642, 5.379], [6.845, 2.557, 6.569], [0.936, 10.403, 6.32], [3.669, 0.607, 4.743], [2.789, 2.214, 1.632]], "Si": [[9.714, 0.537, 9.082], [0.647, 8.158, 9.792], [4.904, 10.14, 4.341], [7.068, 1.903, 8.03], [2.937, 2.063, 5.024], [9.803, 6.878, 6.4], [1.898, 5.325, 3.441], [3.61, 7.318, 4.788], [0.392, 3.171, 9.099], [3.023, 2.811, 0.183], [1.354, 2.121, 2.408], [1.528, 1.016, 7.247], [2.227, 6.915, 7.436], [4.445, 5.432, 0.856], [5.565, 9.422, 1.432], [7.594, 2.947, 2.718], [8.499, 5.42, 4.152], [6.019, 6.058, 5.849], [7.844, 0.289, 4.091], [6.258, 8.898, 6.873], [8.538, 8.431, 8.426]]}}, "run_times": ["melt and quench on the learned potential PET-MAD-S 1.6 (with VASP's single points, to correct its pressure), 6 runs (101 atoms): 5,121 to 6,447 s each on 4 vCPUs (AMD EPYC, Intel Xeon).", "r²SCAN+rVV10 relaxation in VASP, 6 runs (101 atoms): 286 to 948 s each on 16 vCPUs (AMD EPYC, Intel Xeon).", "r²SCAN response to a field in VASP, 4 runs (101 atoms): 826 to 967 s each on 16 vCPUs (AMD EPYC).", "r²SCAN+rVV10 force constants in VASP, 4 runs (101 atoms): 398 to 612 s each on 16 vCPUs (AMD EPYC, Intel Xeon).", "r²SCAN+rVV10 elastic constants in VASP, 5 runs (101 atoms): 545 to 717 s each on 16 vCPUs (AMD EPYC, Intel Xeon).", "HSE06 levels in VASP, 4 runs (101 atoms): 97 to 167 s each on 16 vCPUs (AMD EPYC).", "r²SCAN optical spectrum in VASP, 4 runs (101 atoms): 378 to 515 s each on 16 vCPUs (AMD EPYC, Intel Xeon).", "r²SCAN+rVV10 elastic constants in VASP, with no result: 578 s on 16 vCPUs (AMD EPYC)."]}